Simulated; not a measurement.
{"formula": "KSr2GaO4", "space_group": "Cmcm", "property": "effective masses", "method": {"name": "r²SCAN without spin–orbit coupling or phonons, as the bare bands' conductivity masses, averaged over each edge's carriers at 300 K", "program": "The DFT code and BoltzTraP2 26.3.1", "known_error": "We have no test on bands as narrow as its holes', whose masses depend strongly on the functional, and whose real carriers often hop as small polarons, while in our tests the electrons' masses of 12 semiconductors were 8% off HSE06's."}, "notes": ["A carrier's mass is the harmonic mean over directions.", "The distance to the next band is the least at one k-point, among the states within 0.1 eV of the edge.", "Coordinates of k are in the reciprocal axes of the conventional cell.", "The remaining notes are on the crystal's structure and ground state.", "The gap in r²SCAN is typically 20 to 30% too narrow, by our tests."], "structure": {"cell": {"a": 3.469, "b": 12.678, "c": 12.322}, "sites": [["K", "4c", 0, 0.0907, 0.25], ["Sr", "8f", 0, 0.3704, 0.0357], ["Ga", "4c", 0, 0.8174, 0.25], ["O", "4a", 0, 0, 0], ["O", "4c", 0, 0.3947, 0.25], ["O", "8f", 0, 0.2552, 0.6233]], "relaxed_in": "r²SCAN", "starting_structure": "a calculated one from the Alexandria database"}, "values": {"electron_mass_mₑ": 0.44, "electron_masses_by_direction_mₑ": {"along a": 0.34, "along c": 0.45, "along b": 0.57}, "electron_density_of_states_mass_mₑ": 0.44, "effective_density_of_conduction_states_at_300_K_per_cm3": 7.2e+18, "conduction_bottom_at": "Γ", "distance_to_the_next_conduction_band_eV": 0.8, "hole_mass_mₑ": 5.4, "hole_masses_by_direction_mₑ": {"along a": 2.2, "along b": 14, "along c": 41}, "hole_density_of_states_mass_mₑ": 8.4, "effective_density_of_valence_states_at_300_K_per_cm3": 6.2e+20, "valence_top_at": "zone-boundary point k = (0, 1, 0)", "distance_to_the_next_valence_band_eV": 0.0}, "ground_state": {"method": "r²SCAN", "program": "dft", "energy_above_hull_meV_per_atom": 63, "magnetic_order": "none"}, "run_times": {"this_property": ["r²SCAN single point with band energies, 5 runs (16 atoms, 48 k-points): from 11 s (bands at 195 k-points) to 26 s (bands at 320 k-points) on 16 vCPUs (Intel Xeon), summing to 74 s.", "r²SCAN single point with band energies (16 atoms, 48 k-points, bands at 35 k-points): 31 s on 4 vCPUs (Intel Xeon).", "BoltzTraP2, band interpolation and Boltzmann transport (16 atoms, 8 bands, 339 irreducible k-points): 13 s on 4 vCPUs (AMD EPYC).", "Together these used 23 vCPU-minutes."]}}